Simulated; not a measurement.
{"formula": "ZrCo4Ni", "space_group": "F-43m", "property": "magnetic moments under pressure", "method": {"name": "r²SCAN, from cells of slightly less and more volume with the shape and atoms relaxed, at 0 K", "program": "dft", "known_error": "In our tests of r²SCAN on three strongly magnetic metals, the net moment's fall with pressure was within 12% of the measured one in two of them, but three times too small in YFe₂, and in 29 crystals whose d ln m/d ln V was 1 or more, another meta-GGA found no magnetic order in half, and typically differed by a factor of two in the rest."}, "notes": ["The remaining notes are on the crystal's structure and ground state.", "r²SCAN puts the magnetic metals Cr, Fe and Co too low in energy beside many of their compounds, so one that has been made can seem unstable, most of all where that element is among its competing phases.", "r²SCAN can give a metal moments that are too large, or that the real one lacks, and can choose the wrong order."], "structure": {"cell": {"a": 6.703}, "sites": [["Zr", "4a", 0, 0, 0], ["Co", "16e", 0.6242, 0.6242, 0.6242], ["Ni", "4c", 0.25, 0.25, 0.25]], "relaxed_in": "r²SCAN", "starting_structure": "a calculated one from the Alexandria database"}, "values": {"log_moment_slope_with_log_volume": 0.88, "hydrostatic_bulk_modulus_GPa": 186}, "ground_state": {"method": "r²SCAN", "program": "dft", "energy_above_hull_meV_per_atom": 93, "magnetic_order": "ferromagnetic"}, "notes_on_the_results": {"notes": ["With 2% less and more volume (steps of 0.02 in ln V), and the shape and atoms relaxed, in the same magnetic order, the pressure changes by +3.90 and −3.55 GPa, which is a bulk modulus of 186 GPa.", "The integral of the spin density's size, which is 1.50 μB per atom, changes by −1.76% when squeezed and by +1.76% when stretched, so d ln m/d ln V is 0.88. The net moment changes by −0.082 and +0.088 μB per formula unit."]}, "run_times": {"this_property": ["r²SCAN relaxation in a fixed cell, 3 runs (6 atoms, 11×11×11 k-mesh, spin-polarised): from 6 s (1 step) to 12 s (3 steps) on 16 vCPUs (AMD EPYC), summing to 27 s."]}}